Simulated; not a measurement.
{"series": "Responses to fields and strains: ZrO2 with 2n Al on cation sites and n anion vacancies, in a cell of 32 formula units, as a (001) film at -2% strain", "what_changes": "the number n", "about": "These values are gathered from the members' own records, and the series may have further members that aren't given here. A pair of members is compared in the methods that have both. The methods disagree on it if two put it in opposite orders, each by more than any stated margin, and it's otherwise too close to tell if one is within that margin. Signs are counted likewise. A percentage is null where the mean size is within the margin. Agreement between methods doesn't show that they're right.", "quantities": [{"quantity": "the polar phase's static permittivity normal to the film", "methods_and_checks": ["DFT, for one domain at 0 K, from structures that the learned potential PET-MAD proposed. Each functional has its own relaxations. Against measurements, the static permittivity of stress-free cells in r²SCAN+rVV10 had errors of −31 to +145% (8 values) in HfO2 and its alloys and −11 to +27% (6 values) in ZrO2 and its alloys."], "agreement": {"margin": 0.3, "all methods": {"on_each_pair's_order": {"agree": 1, "disagree": 0}}, "r²SCAN against r²SCAN+rVV10": {"on_each_pair's_order": {"agree": 1, "disagree": 0}, "mean_difference": 2.5, "mean_absolute_difference_as_percent_of_the_mean_size": 8.4}, "PBEsol against r²SCAN+rVV10": {"on_each_pair's_order": {"agree": 1, "disagree": 0}, "mean_difference": 0.8, "mean_absolute_difference_as_percent_of_the_mean_size": 2.7}, "LDA against r²SCAN+rVV10": {"on_each_pair's_order": {"agree": 1, "disagree": 0}, "mean_difference": -1.4, "mean_absolute_difference_as_percent_of_the_mean_size": 4.7}}}, {"quantity": "the polar phase's e33, in C/m²", "methods_and_checks": ["DFT, for one domain at 0 K, from structures that the learned potential PET-MAD proposed. Each functional has its own relaxations. Signs are for an axis along the polarisation, as counted from the fluorite structure. This quantity wasn't checked against measurements in HfO2 or ZrO2."], "agreement": {"margin": 0.015, "all methods": {"on_each_pair's_order": {"agree": 0, "disagree": 1}}, "r²SCAN against r²SCAN+rVV10": {"on_each_pair's_order": {"agree": 0, "disagree": 1}, "mean_difference": 0.05, "mean_absolute_difference_as_percent_of_the_mean_size": 19.9}, "PBEsol against r²SCAN+rVV10": {"on_each_pair's_order": {"agree": 1, "disagree": 0}, "mean_difference": 0.16, "mean_absolute_difference_as_percent_of_the_mean_size": 18.7}, "LDA against r²SCAN+rVV10": {"on_each_pair's_order": {"agree": 1, "disagree": 0}, "mean_difference": -0.11, "mean_absolute_difference_as_percent_of_the_mean_size": 12.9}}}, {"quantity": "the polar phase's d33 with its plane clamped, in pm/V", "methods_and_checks": ["DFT, for one domain at 0 K, from structures that the learned potential PET-MAD proposed. Each functional has its own relaxations. Signs are for an axis along the polarisation, as counted from the fluorite structure. This quantity wasn't checked against measurements in HfO2 or ZrO2."], "agreement": {"margin": 0.05, "all methods": {"on_each_pair's_order": {"agree": 0, "disagree": 1}}, "r²SCAN against r²SCAN+rVV10": {"on_each_pair's_order": {"agree": 0, "disagree": 1}, "mean_difference": -0.245, "mean_absolute_difference_as_percent_of_the_mean_size": 37.0}, "PBEsol against r²SCAN+rVV10": {"on_each_pair's_order": {"agree": 1, "disagree": 0}, "mean_difference": 0.38, "mean_absolute_difference_as_percent_of_the_mean_size": 17.5}, "LDA against r²SCAN+rVV10": {"on_each_pair's_order": {"agree": 1, "disagree": 0}, "mean_difference": -0.18, "mean_absolute_difference_as_percent_of_the_mean_size": 13.8}}}, {"quantity": "the tetragonal phase's static permittivity normal to the film, with its fourfold axis in the film's plane", "methods_and_checks": ["DFT, for one domain at 0 K, from structures that the learned potential PET-MAD proposed. Each functional has its own relaxations. Against measurements, the static permittivity of stress-free cells in r²SCAN+rVV10 had errors of −31 to +145% (8 values) in HfO2 and its alloys and −11 to +27% (6 values) in ZrO2 and its alloys."]}, {"quantity": "the monoclinic phase's static permittivity normal to the film, with its long axis (when stress-free) along the film's normal and its twofold axis in the film's plane", "methods_and_checks": ["DFT, for one domain at 0 K, from structures that the learned potential PET-MAD proposed. Each functional has its own relaxations. Against measurements, the static permittivity of stress-free cells in r²SCAN+rVV10 had errors of −31 to +145% (8 values) in HfO2 and its alloys and −11 to +27% (6 values) in ZrO2 and its alloys."]}]}